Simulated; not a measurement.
{"fragment": "Al(Me-amd)(CH3)", "formula": "AlC5H12N2", "abbreviations": {"Me-amd": "N,N'-dimethylacetamidinate, C4H9N2"}, "face": "NiAl(110)", "about": "Part of a network of reactions for the thermal atomic layer deposition of NiAl on itself. The slab was cut from the crystal at rev-vdW-DF2's lattice (a = 2.881 Å), and is 6.2 Å thick, with its lowest 50% of atoms held and Al and Ni outermost. In rev-vdW-DF2 it had the lowest surface energy of 8 endings of 5 low-index faces that aren't polar, each in its smallest cell, at chemical potentials midway between those of the film's equilibria with its two neighbouring solids. In rev-vdW-DF2's tests of this slab with Cl, CO and an adatom, a finer k-mesh than the energies' moved an energy of adsorption by up to 0.02 eV (1.2%), a wider cell (where the site was the same) by 0.01 eV (1.1%), and more held layers by 0.04 eV (2.9%), where the percentages are of those energies' mean size.", "method": "Plane-wave PAW DFT. rev-vdW-DF2 made the structures and vibrations, from starts that learned potentials proposed, and r²SCAN+rVV10, optB88-vdW and RPBE are single points on those structures. optB88-vdW is close kin to rev-vdW-DF2, so their agreement shows little, and RPBE has no dispersion, so it binds large fragments too weakly. A star marks what is adsorbed. Each fragment is alone in its cell on a clean face, where a film that grows is crowded and rough. Energies are electronic, with no zero-point energy unless they say so. The slab is Al32Ni32, with its lowest 32 atoms held, in a cell of 0.94 nm² by 25 Å, with a dipole correction. Its k-mesh is 2×2 shifted for structures and 3×3 for energies, which are extrapolated from a Gaussian smearing of 0.2 eV. Each energy had a search for lower electronic states. rev-vdW-DF2's also tested for a magnet, and the other methods have spin only where it found one. Free molecules and solids were relaxed in rev-vdW-DF2 too, in cells and meshes of their own, and each method has one cutoff for them and the slab. Atoms count as bonded within 1.22 times the sum of their covalent radii plus 0.1 Å, and hollows of different stacking aren't told apart. Wavenumbers are with the slab held still, so by the reduced mass the stretch of a bond to one of its atoms is too low, by up to about half where that atom is much the lighter.", "search": "The learned potential PET-MAD relaxed 112 starts, which were made by docking it at random sites. It then tried 96 changes to the lowest. Another learned potential relaxed 144 more starts. DFT relaxed 5 of the proposed structures.", "known_errors": ["Against 9 binding energies of H, O and small molecules on Ru, Rh and Ir, derived from measurements, the mean absolute error was 0.33 eV (29% of the mean size) in rev-vdW-DF2, 0.49 (43%) in r²SCAN+rVV10, 0.33 (29%) in optB88-vdW and 0.29 (25%) in RPBE. In rev-vdW-DF2, all of them were too strong. RPBE's error is mostly that of NH₃ and two alkanes, which it binds too weakly or not at all. In rev-vdW-DF2, 7 differences between them of over 0.2 eV (0.61 on average) were 25% off, and 100% had the right sign. So rev-vdW-DF2 missed our pass mark (0.2 eV and 25%, with differences under 50% off and 85% right in sign). Trends between faces are barely tested. No measured case had a halogen, a precursor or a large ligand, or was on Mo or a compound.", "In all 26 whole reactions that were checked against tabulated enthalpies (of metal halides, carbonyls and RuO₄), all four methods put the way from the gaseous precursor to the film too far uphill, by a mean 1.6 to 1.9 eV a molecule (47% to 57% of the mean size). Their spread doesn't show this error, and how it's shared among the steps is unknown.", "A random 75 early fragments were searched again, about three times as hard and from another seed. In rev-vdW-DF2 that found a state over 0.1 eV lower (3% of a mean formation energy) in 6 of them, by at most 0.8 eV. The larger ones among them had had about 50 to 65 starts on PET-MAD, where later ones have 112."], "first_starts_that_became_something_else_on_PET-MAD": {"Al(Me-amd)* + CH3*": 1}, "formation_energy_eV": {"reaction": "Al(solid) + 5 CH4(g) + 2 NH3(g) → Al(Me-amd)(CH3)* + 7 H2(g)", "rev-vdW-DF2": 2.49, "r²SCAN+rVV10": 2.96, "optB88-vdW": 2.18, "RPBE": 4.72, "range": "2.54 eV, 82% of their mean size (0.78 eV without RPBE)", "signs": "agree"}, "in_rev-vdW-DF2": {"bonded": "Al to 1 Al and 1 Ni; N to 1 Al", "bonds_to_the_slab_Å": {"Al1–Ni(s)": [2.34], "Al1–Al(s)": [2.96], "N10–Al(s)": [2.23]}, "own_bonds_Å": {"Al1–C2": 1.97, "Al1–N10": 2.02, "C6–N10": 1.47, "Al1–C11": 2.44, "N10–C11": 1.38, "C11–C12": 1.49, "Al1–N16": 2.0, "C11–N16": 1.31, "N16–C17": 1.45}, "bader_charge_e": 0.46, "bader_charges_e": {"Al1": 2.16, "C2": -0.69, "C6": 0.31, "N10": -1.43, "C11": 0.96, "C12": 0.01, "N16": -1.35, "C17": 0.33}, "work_function_eV": {"clean": 4.89, "with_it": 3.52}, "d_band_centre_of_the_bonded_atoms_when_clean_eV": -1.53, "largest_move_of_a_slab_atom_Å": 0.21, "wavenumbers_cm-1": "35 54 56 71 79 97 109 121 125 145 161 181 228 241 254 285 307 311 403 541 557 590 618 636 659 788 930 1000 1033 1085 1101 1118 1139 1166 1179 1312 1349 1388 1393 1398 1400 1409 1420 1434 1437 1443 1449 1554 2900 2906 2915 2938 2963 2965 2986 2991 2996 2998 3015 3035", "poses_and_their_eV_above_it_on_the_structures_mesh": [["Al to 1 Al and 1 Ni; N to 1 Al", 0.0], ["Al to 2 Al and 2 Ni; N to 1 Al", 0.02], ["Al to 2 Al and 1 Ni; N to 1 Al (×2); C to 1 Ni", 0.14]], "structure_Å": "Al1 0.00 0.00 2.14; C2 -1.00 0.92 3.58; H3 -2.03 0.54 3.65; H4 -0.51 0.78 4.56; H5 -1.07 2.01 3.38; C6 2.89 1.02 3.07; H7 3.96 0.79 2.89; H8 2.70 1.08 4.15; H9 2.69 2.01 2.63; N10 2.00 0.04 2.43; C11 1.94 -1.22 2.99; C12 3.12 -1.90 3.60; H13 4.04 -1.60 3.07; H14 3.23 -1.61 4.66; H15 3.01 -2.99 3.55; N16 0.72 -1.70 2.90; C17 0.35 -3.03 3.35; H18 0.47 -3.13 4.44; H19 0.94 -3.82 2.85; H20 -0.70 -3.20 3.10; Al(s) 2.25 0.02 0.21; Ni(s) -0.28 0.04 -0.18"}, "run_times": ["a search for a fragment's poses with the learned potential PET-MAD (84 atoms): 763 s on 16 vCPUs (AMD EPYC).", "relaxations with a learned potential, and not DFT (84 atoms): 27 s on one shared H100.", "rev-vdW-DF2 relaxation of a slab, 6 runs (64 to 84 atoms): 23 to 379 s each on 16 vCPUs (AMD EPYC).", "rev-vdW-DF2 single point on a slab, with a search for lower electronic states, 4 runs (64 to 84 atoms): 12 to 293 s each on 16 vCPUs (AMD EPYC).", "r²SCAN+rVV10 single point on a slab, with a search for lower electronic states, 2 runs (64 to 84 atoms): 68 to 117 s each on 16 vCPUs (AMD EPYC).", "optB88-vdW single point on a slab, with a search for lower electronic states, 2 runs (64 to 84 atoms): 25 to 58 s each on 16 vCPUs (AMD EPYC).", "RPBE single point on a slab, with a search for lower electronic states, 2 runs (64 to 84 atoms): 17 to 39 s each on 16 vCPUs (AMD EPYC).", "rev-vdW-DF2 force constants of an adsorbate by finite differences in the DFT code, 4 runs (84 atoms): 391 to 480 s each on 16 vCPUs (AMD EPYC)."]}